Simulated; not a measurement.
{"formula": "Fe3Pt4Ag", "space_group": "P4/mmm", "property": "magnetic moments under pressure", "method": {"name": "r²SCAN, from cells of slightly less and more volume with the shape and atoms relaxed, at 0 K", "program": "dft", "known_error": "In our tests of r²SCAN on three strongly magnetic metals, the net moment's fall with pressure was within 12% of the measured one in two of them, but three times too small in YFe₂, and in 29 crystals whose d ln m/d ln V was 1 or more, another meta-GGA found no magnetic order in half, and typically differed by a factor of two in the rest."}, "notes": ["The values leave out spin–orbit coupling.", "The remaining notes are on the crystal's structure and ground state.", "r²SCAN puts the magnetic metals Cr, Fe and Co too low in energy beside many of their compounds, so one that has been made can seem unstable, most of all where that element is among its competing phases.", "r²SCAN can give a metal moments that are too large, or that the real one lacks, and can choose the wrong order."], "structure": {"cell": {"a": 2.761, "c": 15.198}, "sites": [["Fe", "1a", 0, 0, 0], ["Fe", "2g", 0, 0, 0.2423], ["Pt", "2h", 0.5, 0.5, 0.1206], ["Pt", "2h", 0.5, 0.5, 0.3587], ["Ag", "1b", 0, 0, 0.5]], "relaxed_in": "r²SCAN", "starting_structure": "a calculated one, made by putting other elements into a structure from the Materials Project or the Crystallography Open Database and relaxing it with the learned potential PET-OMat"}, "values": {"log_moment_slope_with_log_volume": 0.44, "hydrostatic_bulk_modulus_GPa": 198}, "ground_state": {"method": "r²SCAN", "program": "dft", "energy_above_hull_meV_per_atom": 13, "magnetic_order": "ferromagnetic"}, "notes_on_the_results": {"notes": ["With 2% less and more volume (steps of 0.02 in ln V), and the shape and atoms relaxed, in the same magnetic order, the pressure changes by +4.17 and −3.76 GPa, which is a bulk modulus of 198 GPa. Each 1% of volume changes a by 0.34% and c by 0.32%.", "The integral of the spin density's size, which is 1.51 μB per atom, changes by −0.91% when squeezed and by +0.85% when stretched, so d ln m/d ln V is 0.44. The net moment changes by −0.101 and +0.091 μB per formula unit."]}, "run_times": {"this_property": ["r²SCAN relaxation in a fixed cell, 7 runs (8 atoms, 784 k-points, spin-polarised): from 15 s (1 step) to 42 s (3 steps) on 16 vCPUs (AMD EPYC), summing to 2.7 min."]}}